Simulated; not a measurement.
{"formula": "Sc2GaAlC", "space_group": "P4/mmm", "property": "electric field gradients and quadrupole couplings", "method": {"name": "r²SCAN", "program": "dft", "known_error": "In our tests on 74 crystals, 83 quadrupole couplings of various elements lay typically 10% from the measured ones, and within 25% four times in five, though small ones can be far off."}, "notes": ["The gradients are for atoms at rest. Vzz is the tensor's principal value of largest size. A coupling is the size of eQVzz/h, for the isotope's tabulated quadrupole moment Q (Stone, IAEA, INDC(NDS)-0833, 2021)."], "caution": "Some of these results are doubtful; see the notes after them.", "values": {"sites": {"Sc": {"Vzz_1e21_V_per_m2": -8.7, "asymmetry": 0.1, "isotope": "45Sc", "quadrupole_coupling_size_MHz": 46.3, "highest_NQR_line_MHz": 9.91}, "Ga": {"Vzz_1e21_V_per_m2": -2.59, "asymmetry": 0.0, "isotope": "69Ga", "quadrupole_coupling_size_MHz": 10.7, "highest_NQR_line_MHz": 5.36}, "Al": {"Vzz_1e21_V_per_m2": -5.72, "asymmetry": 0.0, "Vzz_axis": "along c (towards a neighbouring C)", "isotope": "27Al", "quadrupole_coupling_size_MHz": 20.3, "highest_NQR_line_MHz": 6.09}, "C": {"Vzz_1e21_V_per_m2": 1.64, "asymmetry": 0.0}}}, "structure": {"cell": {"a": 4.525, "c": 3.913}, "sites": [["Sc", "2e", 0, 0.5, 0.5], ["Ga", "1a", 0, 0, 0], ["Al", "1c", 0.5, 0.5, 0], ["C", "1d", 0.5, 0.5, 0.5]], "relaxed_in": "r²SCAN", "starting_structure": "a calculated one from the Alexandria database"}, "ground_state": {"method": "r²SCAN", "program": "dft", "energy_above_hull_meV_per_atom": 43, "magnetic_order": "none"}, "notes_on_the_results": {"notes": ["By Löwdin's projections, Al's p orbital along the axis of Vzz holds 0.63 electrons, and the two across it 0.67 each on average. These counts move charge from anions to cations, so they compare only between sites with like neighbours, and to about 0.03 electron. In our tests an imbalance of under 0.2 electron followed the gradient poorly.", "At Sc, Ga and C, a coarser mesh of k-points may change the gradient by up to a quarter, or by 0.04 × 10²¹ V/m² where it is small."]}, "run_times": {"this_property": ["r²SCAN single point with electric field gradients, 2 runs (5 atoms): 12 s (2,156 k-points) and 19 s (4,732 k-points) on 4 vCPUs (AMD EPYC).", "r²SCAN single point (5 atoms, 1,134 k-points): 9 s on 4 vCPUs (AMD EPYC).", "Together these used 2.7 vCPU-minutes."]}}